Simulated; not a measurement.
{"formula": "Ba2CdTe2F2", "space_group": "P-4m2", "property": "effective masses", "method": {"name": "r²SCAN+rVV10 without spin–orbit coupling or phonons, as the bare bands' conductivity masses, averaged over each edge's carriers at 300 K", "program": "The DFT code and BoltzTraP2 26.3.1", "known_error": "In our tests against HSE06 with spin–orbit coupling, r²SCAN's mean masses were 8% off for the electrons of 12 semiconductors and 13% off for the holes of nine, which were mostly too light."}, "notes": ["A carrier's mass is the harmonic mean over directions.", "The distance to the next band is the least at one k-point, among the states within 0.1 eV of the edge.", "Spin–orbit coupling on its heavy atoms can change the masses markedly.", "Spin–orbit coupling splits a degenerate valence top, and can make the holes' density-of-states mass lighter.", "The remaining notes are on the crystal's structure and ground state.", "The gap in r²SCAN+rVV10 is typically 20 to 30% too narrow, by our tests.", "With spin–orbit coupling a gap in r²SCAN+rVV10 is usually too narrow, so it needn't be nearer the real one than the gap without."], "structure": {"cell": {"a": 4.494, "c": 9.688}, "sites": [["Ba", "2g", 0, 0.5, 0.3542], ["Cd", "1a", 0, 0, 0], ["Te", "2g", 0, 0.5, 0.82], ["F", "1c", 0.5, 0.5, 0.5], ["F", "1d", 0, 0, 0.5]], "relaxed_in": "r²SCAN+rVV10", "starting_structure": "a calculated one from the Open Quantum Materials Database"}, "values": {"electron_mass_mₑ": 0.32, "electron_masses_by_direction_mₑ": {"in the ab plane": 0.25, "along c": 0.65}, "electron_density_of_states_mass_mₑ": 0.33, "effective_density_of_conduction_states_at_300_K_per_cm3": 4.8e+18, "conduction_bottom_at": "Γ", "distance_to_the_next_conduction_band_eV": 0.57, "hole_mass_mₑ": 0.98, "hole_masses_by_direction_mₑ": {"in the ab plane": 0.66, "along c": 47}, "hole_density_of_states_mass_mₑ": 3.7, "effective_density_of_valence_states_at_300_K_per_cm3": 1.8e+20, "valence_top_at": "Γ", "distance_to_the_next_valence_band_eV": 0.0}, "ground_state": {"method": "r²SCAN+rVV10", "program": "dft", "energy_above_hull_meV_per_atom": 0, "magnetic_order": "none"}, "notes_on_the_results": {"notes": ["Two bands meet at the valence top, to within 5 meV."]}, "run_times": {"this_property": ["r²SCAN+rVV10 single point with band energies, 2 runs (7 atoms, 75 k-points): 9 s (bands at 40 k-points) and 15 s (bands at 1 k-point) on 4 vCPUs.", "r²SCAN+rVV10 single point with band energies, 5 runs (7 atoms, 75 k-points): from 7 s (bands at 249 k-points) to 22 s (bands at 248 k-points) on 16 vCPUs, summing to 56 s.", "BoltzTraP2, band interpolation and Boltzmann transport (7 atoms, 3 bands, 633 irreducible k-points): 17 s on 4 vCPUs (AMD EPYC).", "Together these used 18 vCPU-minutes."]}}